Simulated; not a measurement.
{"material": "amorphous Si₇₅C₁₇O₈ at 2.451 g/cm³", "nominal_atomic_percent": {"C": 17.0, "O": 8.0, "Si": 75.0}, "how_its_cells_were_made": "Learned potentials (NEPs) cooled 6 melts of about 100 atoms (starting temperature 3200 to 3700 K) at 6.9 to 31 K/ps, at the stated density. Of several coolings of each, the amorphous one of lowest energy was annealed by the learned potential PET-MAD. The amorphous ones were 6 from the NEP fitted to PBEsol. VASP, in r²SCAN+rVV10 without spin, then relaxed each glass's atoms at 0 K. Springs hindered gas molecules from forming while it was hot, and O from bonding to C or H. The density is an input. So fast a quench leaves far more dangling bonds than a real film has, and the composition may really crystallise or unmix.", "cell": "Number 6 of 6. One cell's values scatter about the glass's.", "atoms_in_the_cell": {"C": 17, "O": 8, "Si": 75}, "structure": {"method": "A learned potential's quench, last relaxed in r²SCAN+rVV10 by our DFT code.", "cubic_cell_side_angstrom": 11.822, "positions_angstrom": {"C": [[11.41, 4.97, 2.06], [7.35, 0.24, 1.93], [8.36, 3.46, 5.96], [9.2, 9.15, 5.85], [9.15, 6.53, 0.53], [9.25, 3.41, 0.61], [6.59, 3.21, 1.79], [8.24, 8.04, 3.17], [8.61, 5.0, 3.21], [5.72, 4.7, 4.6], [11.25, 3.98, 4.89], [4.73, 1.14, 0.34], [6.94, 10.5, 4.39], [9.19, 2.05, 3.42], [3.71, 2.64, 2.83], [9.86, 10.76, 3.32], [6.22, 1.72, 4.46]], "O": [[8.02, 6.42, 5.51], [10.15, 0.66, 1.1], [11.28, 4.8, 11.13], [4.73, 11.72, 2.94], [0.16, 4.35, 8.81], [8.66, 0.41, 5.61], [10.39, 6.76, 4.4], [2.42, 0.21, 1.86]], "Si": [[10.1, 1.77, 9.97], [5.47, 6.32, 1.75], [2.22, 6.18, 10.7], [6.2, 4.59, 0.44], [2.72, 2.34, 4.42], [8.03, 6.5, 2.14], [0.3, 3.15, 1.87], [4.73, 5.66, 8.53], [6.57, 9.97, 10.93], [2.05, 6.29, 4.06], [10.94, 8.98, 6.69], [1.33, 5.75, 1.92], [9.17, 0.47, 2.41], [8.76, 5.59, 8.92], [6.69, 2.74, 9.33], [11.44, 11.11, 7.76], [2.57, 6.59, 8.42], [10.26, 4.99, 0.59], [0.8, 4.22, 10.34], [2.58, 9.06, 0.51], [2.96, 10.14, 10.24], [4.79, 11.56, 10.85], [10.64, 9.48, 10.35], [1.37, 4.27, 5.07], [7.65, 4.94, 4.82], [5.52, 3.16, 3.35], [3.54, 2.5, 11.4], [6.08, 7.7, 10.68], [5.79, 0.62, 8.93], [10.35, 8.09, 0.46], [6.27, 0.13, 3.49], [6.06, 9.68, 5.86], [0.79, 0.8, 4.61], [8.98, 7.58, 4.78], [8.41, 3.39, 2.27], [4.75, 1.94, 5.71], [3.98, 0.72, 7.46], [0.89, 7.47, 0.34], [4.55, 6.05, 3.9], [9.79, 7.94, 8.56], [8.73, 10.7, 4.87], [7.47, 10.77, 8.87], [5.15, 4.17, 6.4], [10.28, 3.35, 6.38], [7.81, 8.97, 7.35], [7.35, 10.3, 1.24], [6.59, 1.56, 0.82], [3.89, 0.94, 1.99], [2.62, 3.59, 1.55], [0.07, 1.37, 6.75], [0.84, 8.54, 4.94], [7.38, 4.03, 7.52], [8.08, 1.86, 4.97], [6.64, 9.08, 3.15], [2.56, 4.48, 7.17], [2.88, 9.67, 4.53], [5.87, 7.71, 8.36], [10.47, 5.25, 3.68], [10.61, 2.09, 0.4], [3.7, 8.77, 8.28], [3.91, 10.41, 6.54], [11.78, 10.5, 3.63], [8.18, 2.47, 11.11], [11.07, 2.39, 3.78], [2.01, 10.5, 2.38], [2.08, 2.15, 7.97], [4.11, 7.27, 0.12], [0.82, 11.03, 9.83], [4.83, 8.27, 4.4], [9.28, 9.32, 2.2], [1.56, 1.84, 10.24], [10.39, 3.88, 8.65], [4.98, 3.99, 10.28], [7.78, 6.06, 11.09], [9.67, 11.38, 9.29]]}}, "density": {"method": "It's an input.", "g_per_cm3": 2.45}, "pressure": {"method": "The static pressure at that density, in r²SCAN+rVV10 by our DFT code.", "known_error": "It was within 1.5 GPa of VASP's in 19 films. It depends on the quench, and isn't a prediction of a deposited film's stress.", "gpa": -3.8}, "thermal_conductivity": {"method": "Calculated by the harmonic theory of Allen and Feldman, in r²SCAN+rVV10 without spin, by our plane-wave PAW DFT code. That relaxed the cell's atoms again at its volume, to 0.003 eV/Å, and found its force constants by perturbation theory, at 500 eV and the k-point (¼, ¼, ¼). They were interpolated to 4×4×4 wavevectors. The long-ranged forces of the Born charges are left out in this cell, where the filled and empty levels at that k-point, which may be a defect's, lie within 0.5 eV, and the levels there are smeared by 0.05 eV. A mode's diffusivity sums its couplings to the others by the heat flux, and we gave that sum's delta function a Gaussian's standard deviation of 1.2 meV, which is four spacings of the lower half of the modes. The modes have Bose–Einstein statistics, and the structure is frozen at every temperature. Anharmonicity, the long free paths of sound waves, any electrons' heat and a film's interfaces are left out.", "known_error": "It failed its check, and can read far too low. For 17 films of silicon nitride, silicon and carbon at room temperature, it gave a median 0.7 of the measured value, and 0.4 to 1.0 for eight in ten. It told them apart no better than one constant does. Hydrogenated silicon came out at a third of the measured value, and a bulk diamond-like carbon at under a tenth. Three carbon films read 0.8 to 1.5 at room temperature, and 0.4 to 0.9 at 100 K.", "cautions": ["Some of these results are doubtful; see the notes after them."], "at_300_k_w_per_m_k": 0.762, "along_x_y_and_z_at_300_k_w_per_m_k": [0.765, 0.846, 0.677], "by_temperature_w_per_m_k": {"100 K": 0.413, "150 K": 0.57, "200 K": 0.666, "250 K": 0.724, "300 K": 0.762, "400 K": 0.806, "500 K": 0.829, "600 K": 0.842}, "notes_on_the_results": {"cautions": ["In this cell, halving or doubling the Gaussian changes the value at 100 K by 16%."]}}, "run_times": ["r²SCAN+rVV10 relaxation, perturbation theory and Allen–Feldman sums in our DFT code (100 atoms): 707 s on 16 vCPUs (AMD EPYC)."]}